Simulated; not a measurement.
{"material": "amorphous SiO₂/largely crystalline HfO₂ with an oxide layer of 75% Ba and 25% Nb", "family": "dipole layers between amorphous silica and largely crystalline hafnia", "design": {"dopant": "Nb", "codopant": "Ba", "share": 75}, "added_cations_1e14_per_cm2": {"Ba": 5.44, "Nb": 1.81}, "method": "Learned potentials made this structure. NEP89 quenched the two films, and PET-MAD relaxed them, and then, with every mass set to 25 u, melted the middle of the stack at 5000 K, held it at 3200 K for 4.5 ps, cooled it to 1400 K in 9 ps and then to 100 K, and relaxed it. r²SCAN at 500 eV (PAW, Γ point, dipole correction) then relaxed it for up to 12 steps, towards 0.12 eV/Å. Atoms tagged 0 stayed where the potentials put them, and those tagged 2 moved as one body. The undoped stacks' and crystalline oxides' values were calculated beforehand in the DFT code, with the same PAW files. A threshold shift is the vacuum step of a blank, which is the same stack with a layer of HfO₂, less this stack's.", "check_against_measurements": "This method missed its check: for six elements, differences between mean shifts were 0.32 V off, where 0.25 was allowed and predicting no change gives 0.44. That supports a large change's direction, and not its size. The other quantities are unchecked. No measured shift was compared for Ba. No measured shift was compared for Nb.", "limits": "There is no silicon channel, gate metal or fixed charge, and the layer was put at the interface by hand. The potentials have no explicit long-range electrostatics. PET-MAD's energies favour large dipoles more than r²SCAN's do, so it probably exaggerates differences between layers. The slab's free faces can set its gap. The melt's height is fixed by an assumed volume for each oxide, which the added thickness mostly repeats.", "note": "This is one small glass. Its step scatters from glass to glass by 0.6 to 1.2 V, depending on the layer, so only the mean of many is a prediction. A state's shares are as the DFT code divides it among the atoms, and another division would give other shares.", "zero_of_the_shifts": "The blank only adds HfO₂ to HfO₂, which should shift nothing, yet its vacuum step lies 0.26 ± 0.05 V from that of the stack with no layer, for an unknown cause. So the zero of these shifts is unsure by about that much, and those from the blank were mostly more negative than the measured ones.", "threshold_shift_of_all_cells_V": {"mean": -1.18, "standard_error": 0.075, "cells": 127, "mean_from_the_stack_with_no_layer": -0.92}, "r2SCAN": {"vacuum_step_hafnia_less_silica_eV": -0.063, "slab_gap_eV": 3.51, "highest_filled_state_shares": {"O": 0.95, "Si": 0.0, "Hf": 0.05, "Ba": 0.0, "Nb": 0.0}, "lowest_empty_state_shares": {"O": 0.31, "Si": 0.02, "Hf": 0.02, "Ba": 0.01, "Nb": 0.64}, "threshold_shift_V": -0.887, "largest_force_left_eV_per_angstrom": 0.307, "dopants": {"Ba": {"effective_coordination_number": 5.64, "oxygen_bond_angstrom": 2.677, "share_of_its_oxygens_on_Si": 0.47, "share_of_its_oxygens_on_Hf": 0.53}, "Nb": {"effective_coordination_number": 4.33, "oxygen_bond_angstrom": 1.899, "share_of_its_oxygens_on_Si": 0.3, "share_of_its_oxygens_on_Hf": 0.5}}, "Si_O_Si_bridges": 43, "oxygens_on_one_Si": 10, "O_O_bonds": 0}, "structure_from_the_learned_potentials": {"cell_angstrom": [10.5, 10.5, 30.0], "elements": "O O O O Si O O Si O O O Si O O Si O O Si O O O O O O O O O O Si O Si O Si O O Si O Si O O O O Si O Si O O Si O O Si Si Si O O Si O O O O O Si Si O Si Si O Si Si Si O O O O O O O O O O Hf Hf Hf Hf Hf O Hf O O Hf Hf O O O O O O O O Hf O O O Hf Hf O Hf O O Hf Hf O Hf O O Hf O O O O O O Hf O O Hf Hf Hf O O Hf Hf Hf O Hf O O O O O O O O O Ba O O Nb Ba O O Ba O Ba Ba O Nb O O O Ba O O", "tags": "0100001010110000100011001011011001110111011010101010100011111110001101102121212122212111221212222211221212211112222121111221121121112222111112211111111111111111111", "positions_angstrom": [[1.927, 1.31, 7.834], [0.18, 6.388, 12.413], [3.949, 4.829, 6.063], [0.362, 1.265, 5.713], [1.901, 1.433, 6.201], [4.692, 8.739, 5.578], [4.882, 6.08, 14.379], [2.369, 4.428, 6.192], [6.648, 10.449, 12.213], [0.579, 6.617, 7.636], [0.219, 5.206, 9.771], [4.056, 5.448, 13.17], [9.398, 4.539, 7.414], [5.057, 4.369, 8.263], [8.849, 8.543, 6.258], [2.846, 0.21, 5.686], [4.428, 1.292, 12.075], [0.757, 1.27, 8.95], [10.086, 7.746, 5.537], [2.122, 8.178, 6.057], [0.877, 9.512, 12.216], [8.737, 4.852, 11.38], [7.41, 8.107, 5.625], [7.438, 3.297, 8.639], [5.564, 2.848, 10.42], [5.612, 6.641, 6.872], [4.835, 7.899, 9.731], [2.422, 8.177, 10.596], [5.364, 5.053, 6.832], [0.551, 3.9, 12.048], [4.405, 2.83, 11.59], [6.166, 9.104, 7.697], [8.04, 3.655, 7.162], [2.947, 3.169, 10.963], [8.143, 7.138, 10.117], [8.922, 8.408, 9.447], [9.86, 1.13, 8.146], [5.219, 10.441, 11.553], [7.184, 6.598, 12.54], [0.595, 2.405, 10.066], [2.357, 2.89, 5.639], [10.439, 8.167, 10.035], [7.583, 6.02, 11.126], [6.804, 4.389, 6.351], [1.462, 2.745, 11.427], [1.598, 4.3, 7.648], [4.383, 9.098, 12.077], [5.981, 8.136, 6.389], [2.154, 9.3, 16.71], [1.528, 5.65, 5.438], [0.861, 9.33, 15.719], [9.491, 1.085, 6.558], [6.121, 3.971, 9.397], [8.904, 10.156, 6.107], [3.611, 9.394, 7.884], [0.962, 7.053, 6.119], [4.724, 3.987, 12.689], [9.603, 0.77, 12.95], [8.405, 9.778, 10.022], [1.158, 10.451, 9.799], [6.435, 5.248, 10.287], [0.627, 0.39, 13.099], [3.921, 7.854, 11.082], [8.875, 8.168, 7.832], [4.966, 9.235, 8.775], [0.256, 5.11, 8.152], [4.021, 6.46, 11.864], [10.339, 5.188, 11.367], [3.306, 9.262, 6.285], [1.096, 9.08, 10.654], [5.162, 10.426, 9.885], [8.444, 2.309, 6.338], [2.542, 6.644, 24.5], [2.479, 0.157, 20.892], [2.538, 1.395, 24.503], [4.201, 2.838, 18.843], [6.04, 9.084, 24.559], [2.628, 2.676, 20.849], [4.287, 1.434, 22.549], [0.547, 8.111, 14.641], [9.54, 5.273, 23.029], [4.29, 2.688, 24.133], [0.791, 7.936, 24.13], [2.563, 4.057, 19.376], [7.789, 7.937, 24.13], [4.196, 0.067, 18.926], [0.893, 7.03, 20.426], [9.535, 0.728, 20.8], [7.789, 1.437, 22.548], [0.79, 2.686, 24.131], [0.904, 1.522, 20.366], [2.541, 9.085, 24.562], [2.544, 5.473, 20.906], [0.792, 4.158, 22.742], [0.786, 1.436, 22.547], [2.54, 3.836, 24.56], [9.539, 6.641, 24.501], [7.787, 6.687, 22.546], [4.295, 5.395, 18.858], [2.345, 9.448, 19.017], [6.038, 6.644, 24.501], [9.54, 3.832, 24.554], [1.472, 0.752, 18.622], [2.542, 0.023, 23.034], [8.093, 9.136, 16.857], [6.04, 1.395, 24.503], [6.04, 5.273, 23.03], [7.081, 0.668, 18.654], [9.511, 6.135, 20.567], [7.686, 1.552, 20.423], [4.246, 1.502, 20.424], [7.79, 9.41, 22.743], [6.04, 0.024, 23.033], [9.541, 9.081, 24.554], [6.041, 3.835, 24.557], [6.096, 4.01, 19.122], [4.288, 6.685, 22.544], [8.05, 3.22, 19.49], [6.029, 9.561, 17.069], [5.922, 2.684, 20.674], [5.88, 7.963, 20.47], [4.29, 4.158, 22.743], [4.29, 7.935, 24.131], [6.527, 3.117, 17.198], [7.832, 0.584, 15.933], [7.79, 2.688, 24.131], [5.885, 9.458, 19.116], [7.599, 6.764, 20.154], [4.29, 9.408, 22.744], [2.698, 8.056, 20.645], [2.935, 6.236, 17.392], [4.236, 6.797, 20.383], [9.542, 0.023, 23.031], [0.794, 9.409, 22.744], [2.54, 5.273, 23.03], [7.79, 4.16, 22.742], [6.031, 0.146, 20.886], [7.669, 7.919, 15.441], [6.056, 5.437, 20.843], [7.778, 8.376, 18.77], [1.424, 6.127, 18.666], [9.54, 1.391, 24.503], [0.789, 6.684, 22.546], [0.542, 8.655, 19.45], [8.243, 1.544, 10.908], [2.501, 4.292, 17.266], [2.461, 6.757, 15.573], [6.386, 1.251, 16.81], [8.532, 8.826, 12.942], [0.685, 3.277, 19.365], [10.372, 5.29, 15.197], [4.592, 8.802, 15.074], [1.16, 0.108, 14.649], [9.618, 4.538, 17.945], [2.598, 1.815, 16.531], [10.013, 9.508, 16.557], [1.061, 6.258, 14.283], [4.892, 1.08, 15.766], [3.903, 7.889, 18.419], [7.302, 5.637, 18.567], [7.263, 5.513, 14.831], [1.606, 1.56, 12.506], [2.493, 5.152, 13.542]]}, "structure_after_r2SCAN": {"cell_angstrom": [10.5, 10.5, 30.0], "elements": "O O O O Si O O Si O O O Si O O Si O O Si O O O O O O O O O O Si O Si O Si O O Si O Si O O O O Si O Si O O Si O O Si Si Si O O Si O O O O O Si Si O Si Si O Si Si Si O O O O O O O O O O Hf Hf Hf Hf Hf O Hf O O Hf Hf O O O O O O O O Hf O O O Hf Hf O Hf O O Hf Hf O Hf O O Hf O O O O O O Hf O O Hf Hf Hf O O Hf Hf Hf O Hf O O O O O O O O O Ba O O Nb Ba O O Ba O Ba Ba O Nb O O O Ba O O", "tags": "0100001010110000100011001011011001110111011010101010100011111110001101102121212122212111221212222211221212211112222121111221121121112222111112211111111111111111111", "positions_angstrom": [[1.927, 1.31, 7.834], [0.074, 6.458, 12.192], [3.949, 4.829, 6.063], [0.362, 1.265, 5.713], [1.901, 1.433, 6.201], [4.692, 8.739, 5.578], [4.594, 5.776, 14.708], [2.369, 4.428, 6.192], [6.59, 10.598, 12.107], [0.579, 6.617, 7.636], [0.142, 5.17, 9.742], [3.924, 5.423, 13.252], [9.398, 4.539, 7.414], [5.057, 4.369, 8.263], [8.849, 8.543, 6.258], [2.846, 0.21, 5.686], [4.313, 1.389, 11.983], [0.757, 1.27, 8.95], [10.086, 7.746, 5.537], [2.122, 8.178, 6.057], [0.884, 9.522, 12.103], [8.597, 4.878, 11.357], [7.41, 8.107, 5.625], [7.438, 3.297, 8.639], [5.545, 2.935, 10.434], [5.612, 6.641, 6.872], [4.856, 7.926, 9.778], [2.427, 8.104, 10.583], [5.364, 5.053, 6.832], [0.374, 3.881, 12.011], [4.34, 2.936, 11.553], [6.166, 9.104, 7.697], [8.04, 3.655, 7.162], [2.891, 3.35, 10.94], [8.144, 7.214, 10.184], [8.934, 8.433, 9.438], [9.86, 1.13, 8.146], [5.154, 10.57, 11.481], [6.983, 6.624, 12.52], [0.601, 2.444, 10.007], [2.357, 2.89, 5.639], [10.474, 8.167, 9.91], [7.48, 6.087, 11.126], [6.804, 4.389, 6.351], [1.417, 2.838, 11.379], [1.598, 4.3, 7.648], [4.311, 9.245, 12.016], [5.981, 8.136, 6.389], [2.227, 9.197, 16.225], [1.528, 5.65, 5.438], [0.821, 9.318, 15.427], [9.491, 1.085, 6.558], [6.129, 4.011, 9.388], [8.904, 10.156, 6.107], [3.611, 9.394, 7.884], [0.962, 7.053, 6.119], [4.688, 4.054, 12.689], [9.596, 0.832, 12.706], [8.443, 9.818, 9.983], [1.2, 10.445, 9.752], [6.391, 5.36, 10.175], [0.6, 0.428, 12.9], [3.93, 7.909, 11.128], [8.875, 8.168, 7.832], [4.966, 9.235, 8.775], [0.256, 5.11, 8.152], [4.106, 6.664, 12.146], [10.197, 5.176, 11.302], [3.306, 9.262, 6.285], [1.118, 9.052, 10.574], [5.12, 10.484, 9.817], [8.444, 2.309, 6.338], [2.637, 6.324, 23.837], [2.575, -0.13, 20.247], [2.633, 1.074, 23.84], [4.318, 2.546, 18.18], [6.135, 8.764, 23.895], [2.736, 2.409, 20.188], [4.382, 1.114, 21.885], [0.351, 8.147, 14.371], [9.635, 4.953, 22.365], [4.385, 2.367, 23.469], [0.886, 7.616, 23.467], [2.685, 3.788, 18.707], [7.884, 7.617, 23.467], [4.283, -0.199, 18.265], [1.036, 6.67, 19.742], [9.638, 0.42, 20.138], [7.884, 1.117, 21.884], [0.885, 2.366, 23.468], [0.994, 1.27, 19.733], [2.636, 8.764, 23.899], [2.68, 5.152, 20.266], [0.886, 3.838, 22.079], [0.881, 1.115, 21.883], [2.635, 3.515, 23.897], [9.634, 6.321, 23.837], [7.882, 6.366, 21.882], [4.478, 5.08, 18.209], [2.427, 9.159, 18.424], [6.133, 6.323, 23.837], [9.635, 3.512, 23.89], [1.542, 0.46, 18.043], [2.637, -0.297, 22.37], [8.235, 8.962, 16.513], [6.135, 1.074, 23.84], [6.135, 4.953, 22.366], [7.252, 0.302, 17.964], [9.624, 5.803, 19.881], [7.795, 1.216, 19.753], [4.334, 1.22, 19.776], [7.884, 9.089, 22.079], [6.135, -0.297, 22.37], [9.636, 8.761, 23.89], [6.136, 3.515, 23.894], [6.216, 3.692, 18.492], [4.383, 6.364, 21.88], [8.16, 2.891, 18.83], [6.138, 9.254, 16.479], [6.033, 2.36, 20.019], [5.952, 7.634, 19.894], [4.385, 3.837, 22.08], [4.384, 7.615, 23.467], [6.629, 2.818, 16.529], [7.861, 0.251, 15.204], [7.885, 2.367, 23.468], [5.902, 9.11, 18.52], [7.688, 6.446, 19.561], [4.385, 9.087, 22.08], [2.801, 7.752, 20.009], [3.261, 5.88, 16.651], [4.33, 6.483, 19.743], [9.636, -0.298, 22.368], [0.889, 9.089, 22.081], [2.635, 4.952, 22.367], [7.884, 3.839, 22.078], [6.121, -0.165, 20.21], [8.043, 7.629, 15.187], [6.167, 5.103, 20.194], [7.862, 8.104, 18.32], [1.718, 5.764, 18.041], [9.635, 1.07, 23.84], [0.884, 6.364, 21.883], [0.654, 8.263, 18.734], [8.201, 1.607, 10.803], [2.679, 4.023, 16.542], [2.243, 6.801, 15.231], [6.484, 0.944, 16.158], [8.426, 8.896, 12.865], [0.827, 2.997, 18.677], [10.175, 5.248, 14.883], [4.405, 8.692, 14.78], [1.094, 0.135, 14.428], [9.759, 4.327, 17.39], [2.725, 1.585, 16.018], [10.09, 9.61, 16.377], [0.863, 6.28, 14.045], [4.965, 0.774, 15.157], [4.092, 7.623, 17.784], [7.387, 5.36, 17.911], [7.27, 5.327, 14.801], [1.615, 1.605, 12.386], [2.336, 5.146, 13.299]]}, "run_times": ["melt and quench of 2 cells with the learned potential PET-MAD, 64 runs (163 atoms): 2,901 to 10,385 s each on 4 vCPUs (AMD EPYC, Intel Xeon).", "r²SCAN relaxation, 127 runs (163 atoms): 127 to 1,508 s each on 16 vCPUs (AMD EPYC, Intel Xeon).", "HSE06 single point, 4 runs (163 atoms): 476 to 915 s each on 16 vCPUs (AMD EPYC, Intel Xeon)."]}